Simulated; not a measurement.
{"property": "capture of carriers at a defect's level", "host": "β-Ga₂O₃", "formula": "Ga2O3", "space_group": "C2/m", "defect": "W on a site of Ga", "symbol": "W_Ga", "level": "(+1/0)", "lies_on": "site 2 of Ga's 2 kinds (6 O at a mean 2.00 Å in the crystal)", "series": ["Capture at the levels of W_Ga in β-Ga₂O₃", "Capture at the (+1/0) level of W_Ga in β-Ga₂O₃, alone and with a neighbouring defect", "Capture at the (+1/0) level of defects on a site of Ga in β-Ga₂O₃", "Capture at the (+1/0) level of W on a cation's site, in several hosts"], "method": "Every value is calculated by DFT, and not measured, in our plane-wave PAW DFT code. Each is under its method's name: the screened hybrid HSE06; DD-r²SCAN, which is r²SCAN with a share of 1/ε∞ = 0.265 of unscreened exact exchange; the middle-range hybrid HISS; or plain r²SCAN, whose gap is too narrow. The cell has 170 sites, on r²SCAN's lattice, with one mean-value k-point and smooth cutoffs centred on 510 eV (HSE06 and HISS) and 540 eV (DD-r²SCAN and r²SCAN). Each charge's start came from a search of many sites, shapes and spins in r²SCAN and HSE06. HSE06 relaxed those starts. To find two states that a downhill path joins, one charge's structure is then given the other charge and relaxed. Each method relaxed both states at those spins, and followed each along the line through the minima, with closed shells kept unpolarised. Lower electronic states were searched for at both minima's structures, and not at the other points. The points take a looser SCF tolerance than the default, which moved a test's energy by under 0.2 meV. Where the carrier leaves its orbital on the defect, the difference of the two curves is extended as a straight line. Levels have Kumagai and Oba's correction (Phys. Rev. B 89, 195205), and count from that method's own band edges. The ions beyond the cell are added, as a second vibration that a point charge displaces, to the relaxation energies, Huang–Rhys factors, light, barriers and cross-sections. Cross-sections follow Alkauskas, Yan and Van de Walle (Phys. Rev. B 90, 075202), on each method's anharmonic curves. All take HSE06's electron–phonon coupling with the bands within 26 meV of the edge, uncorrected for the cell's charge, and a point charge's Sommerfeld factor at HSE06's harmonic mean mass. That analysis is by our own code. There is no spin–orbit coupling, dispersion term, vibrational entropy or narrowing of the gap by vibrations.", "lab_check": {"result": "This kind missed most of the marks that were set before it was compared with measurements. Only its levels passed. The figures are HSE06's, mostly for Si, Ge and GaN, and no gate oxide or silicon nitride was checked.", "levels": "Passed in HSE06 and DD-r²SCAN, and missed in the other two. 55 of 57 were found, and missed by 0.13 eV on average (10% of the gap), and by up to 0.67. DD-r²SCAN's missed by 0.13, HISS's by 0.18 and r²SCAN's by 0.28. Differences within a host missed by 0.14 eV, which is 90% of their mean size, though those over 0.2 eV had the right sign in 93% of pairs. The only three in oxides (Ga₂O₃ and ZnO) were all about 0.4 eV too shallow (34 to 71% of their depth). HSE06's gaps of GaN and AlN are 8% too narrow, and the other hybrids' 5 to 16% too wide. Oxides' gaps may be further off.", "relaxation_energies": "Missed. 20 were too large by 0.17 eV on average (53% of the measured mean), as an offset and not a factor, and the other hybrids' were larger still. In GaN about 0.07 eV of that comes from how the measured ones are defined. Changes within a host were good to 28%, and those over 0.1 eV had the right sign in 96% of pairs. Ten phonon energies were 37% too low, largely as they leave out the ions beyond the cell.", "light": "Missed. All 16 energies were too low, by 0.45 eV on average (17%; DD-r²SCAN's missed by 12% and HISS's by 11%) and by up to 1.3 in ZnO, though changes over 0.2 eV within a host all had the right sign. Ten widths in GaN were within 11% on average, but their order was unreliable.", "cross_sections": "Missed badly. 30 of 44 got a value. The 16 that release under three times their relaxation energy were off by a median factor of 10, and by up to 10⁵. The other 14 were off by a median factor of about 6,000, and by up to 10¹⁰ or more, nearly all too low, as were all 7 at attractive centres.", "barriers": "Missed. The cross-sections' own had a value for only 11, which missed by 0.02 eV on average, or as much as their size. Of the 16 classical barriers on the curves, 8 were under 0.1 eV, and the rest were 0.12 to 2.3 eV. So a high barrier or a small cross-section here doesn't show that the real capture is slow."}, "known_error": "A random sample, of 69 levels of 25 defects, was repeated in HSE06 in a cell about twice as large, at one k-point. In gaps over 2 eV the levels moved by 0.3% of the gap on average, the relaxation energies by 1.5% of their mean and the barriers by 5% of theirs. In narrower gaps those were 1.3%, 7% and 27%, the last mostly in a few cases. Cross-sections typically moved under twofold, but at worst by over 10⁵ (in Ge). By the later, fuller set of those repeats, about one in nine distances between the minima, and one in seven Huang–Rhys factors, moved by 10% or more. Searching 26 crossings in all coordinates changed their barriers by about 20% of their mean, and lowered 5 by over 0.1 eV. In a small cell, VASP's HSE06 repeated 172 sums of the two relaxation energies to 0.3% of their mean in the wider gaps, and to 0.5% in the narrower. In one more it ended in another electronic state, and was 55% higher. A barrier that rests on an extended curve is rough. Searching 47 defects again, with three times the random moves, found a state that was over 0.1 eV lower at 5 of their 154 stable charges (3%), all in oxides.", "definitions": "Q is the mass-weighted distance along the straight line from the higher charge's minimum (x = 0) to the lower's (x = 1). A charge's relaxation energy is its energy at the other's structure above its own minimum. Its phonon energy is from the cell's curvature along Q about that minimum, and its Huang–Rhys factor counts the phonons in its relaxation. A barrier on the curves is the least classical energy at which the two states meet, with the carrier at its band's edge. Tunnelling or a crossing off the line can make a real activation energy far lower, and a repulsive centre's field adds to it. Marcus's is (released − λ)²/4λ, for the mean relaxation energy λ, where the two are within twofold. A capture is inverted if it releases more than the final charge's relaxation energy. Light's energies are vertical ones, between the level and that band's edge. They're given where they lie in the gap and both charges keep the carrier on the defect, and don't show that it glows. A width is at half height, for a Gaussian. It takes one vibration along the line for all those in the cell, and so is narrower than they would give wherever soft and stiff ones both take part. A cross-section is for direct capture by many phonons alone, into one final structure, and is the coefficient over √(3kT/m), with the density-of-states mass. It leaves out capture through excited or hydrogen-like states, other vibrations, Auger capture and light, so a real one can be far larger. The carrier is taken to be in its band, though many oxides trap holes by themselves. A host's atom between the sites, with an empty site beside it, has sometimes just swung aside by about 1 Å, with its bonds whole. A small v is a vacancy.", "notes_with_values_in_HSE06_unless_they_name_another_method": ["In this host HSE06 traps a hole with no defect, about 0.24 eV from its band's edge. So a defect binds one only by as much as its level is deeper than that.", "Some of these results are doubtful; see the notes after them."], "band_gap_eV": {"HSE06": 4.21, "DD-r²SCAN": 5.54, "HISS": 5.39, "r²SCAN": 3.02}, "level_above_valence_band_eV": {"HSE06": 4.03, "DD-r²SCAN": 4.6, "HISS": 4.6, "r²SCAN": 3.22}, "distance_between_the_minima_u½Å": {"HSE06": 1.51, "DD-r²SCAN": 1.5, "HISS": 1.5, "r²SCAN": 1.46}, "longest_move_of_an_atom_Å": {"HSE06": 0.11, "DD-r²SCAN": 0.11, "HISS": 0.11, "r²SCAN": 0.1}, "part_of_each_relaxation_energy_from_ions_beyond_the_cell_eV": 0.3, "states": [{"charge": 1, "net_spin_μB": 2, "structure_in_HSE06": "One W lies on a 6-fold site of Ga, with 6 O at 1.95 to 2.11 Å.", "relaxation_energy_eV": {"HSE06": 0.99, "DD-r²SCAN": 1.05, "HISS": 1.07, "r²SCAN": 0.85}, "phonon_energy_meV": {"HSE06": 52, "DD-r²SCAN": 55, "HISS": 55, "r²SCAN": 49}, "Huang_Rhys_factor": {"HSE06": 17.0, "DD-r²SCAN": 17.0, "HISS": 18.0, "r²SCAN": 15.0}}, {"charge": 0, "net_spin_μB": 3, "structure_in_HSE06": "One W lies on a 6-fold site of Ga, with 6 O at 2.07 to 2.14 Å.", "relaxation_is_a_rough_one_from_an_extended_curve_in": "HSE06 and r²SCAN", "relaxation_energy_eV": {"HSE06": 0.91, "DD-r²SCAN": 1.04, "HISS": 1.06, "r²SCAN": 0.74}, "phonon_energy_meV": {"HSE06": 49, "DD-r²SCAN": 52, "HISS": 52, "r²SCAN": 40}, "Huang_Rhys_factor": {"HSE06": 16.0, "DD-r²SCAN": 18.0, "HISS": 18.0, "r²SCAN": 15.0}}], "electron_capture": {"reaction": "W_Ga(+1) + e⁻ → W_Ga(0)", "centre": "attractive", "energy_released_eV": {"HSE06": 0.18, "DD-r²SCAN": 0.94, "HISS": 0.79, "r²SCAN": -0.2}, "barrier_rests_on_an_extended_curve_in": "r²SCAN", "barrier_on_the_curves_eV": {"DD-r²SCAN": 0.0, "HISS": 0.02}, "Marcus's_barrier_eV": {"HSE06": 0.16, "DD-r²SCAN": 0.0, "HISS": 0.02, "r²SCAN": 0.31}, "absorbed_light_that_frees_the_carrier_eV": {"HSE06": 1.16, "DD-r²SCAN": 1.99, "HISS": 1.85, "r²SCAN": 0.66}, "doubts_on_the_cross_section": "The coupling was taken at a minimum beyond the stretch over which the curves follow one orbital, so it may be another orbital's. The coupling is that of one of several orbitals of nearly the same energy, so the carrier's own may differ. An attractive centre often captures much faster through its hydrogen-like states.", "direct_multiphonon_cross_section_at_300_K_cm²": {"HSE06": 3.4e-16, "DD-r²SCAN": 1.1e-13, "HISS": 6.5e-14, "r²SCAN": 4.9e-19}, "its_range_among_the_hybrids_in_decades": 2.5, "in_HSE06": {"coupling_eV_per_u½Å": 0.081, "coupling_taken_at": "W_Ga(0)", "Sommerfeld_factor_at_300_K": 7.7, "coefficient_at_300_K_cm³_per_s": 7.7e-09, "cross_section_cm²": {"150 K": 1.2e-16, "450 K": 7.8e-16}, "its_activation_energy_near_300_K_eV": 0.06}}, "hole_capture": {"reaction": "W_Ga(0) + h⁺ → W_Ga(+1)", "centre": "neutral", "energy_released_eV": {"HSE06": 4.03, "DD-r²SCAN": 4.6, "HISS": 4.6, "r²SCAN": 3.22}, "barrier_rests_on_an_extended_curve_in": "HSE06, DD-r²SCAN, HISS and r²SCAN", "barrier_on_the_curves_eV": {"DD-r²SCAN": "over 2.5", "HISS": "over 2.5"}, "Marcus's_barrier_eV": {"HSE06": "over 2.5", "DD-r²SCAN": "over 2.5", "HISS": "over 2.5", "r²SCAN": 1.84}, "emitted_light_eV": {"HSE06": 3.04, "DD-r²SCAN": 3.55, "HISS": 3.54, "r²SCAN": 2.37}, "its_width_at_0_K_eV": {"r²SCAN": 0.52}, "doubts_on_the_cross_section": "In HSE06 the capture releases over three times its relaxation energy, where one vibration gives far too little, and other routes usually take over. The coupling along the line is very weak, as it is where symmetry forbids it, so other vibrations, or a band just past the edge, may carry the capture. The coupling was taken at a minimum beyond the stretch over which the curves follow one orbital, so it may be another orbital's. The coupling is that of one of several orbitals of nearly the same energy, so the carrier's own may differ.", "direct_multiphonon_cross_section_at_300_K_cm²": {"HSE06": "under 1e-24", "DD-r²SCAN": "under 1e-24", "HISS": "under 1e-24", "r²SCAN": "under 1e-24"}, "in_HSE06": {"coupling_eV_per_u½Å": 0.0037, "coupling_taken_at": "W_Ga(0)", "Sommerfeld_factor_at_300_K": 1.0}}, "agreement_between_methods": {"the_level_lies": {"in the gap's upper half": "HSE06, DD-r²SCAN and HISS", "outside the gap": "r²SCAN"}, "the_lower_barrier_on_the_curves_is": {"the electron's": "HSE06, DD-r²SCAN, HISS and r²SCAN"}, "the_electron's_capture_is": {"not inverted": "HSE06, DD-r²SCAN, HISS and r²SCAN"}, "the_hole's_capture_is": {"inverted": "HSE06, DD-r²SCAN, HISS and r²SCAN"}, "range_of_λ_among_the_hybrids_as_percent_of_its_mean": 11}, "atoms_in_HSE06": {"orbital_that_takes_the_carrier": "By Löwdin's projections at x = 0.5 and one k-point, which can make like atoms differ, it has 76% on W1 (mostly d) and 7% on O1 (mostly p), and 1% on the half of the atoms that is furthest from the defect.", "bonds_and_near_distances_that_change_most_Å_from_+1_to_0": ["O1–W1 1.952 → 2.076", "O2–W1 1.984 → 2.073", "O1–Ga1 2.010 → 1.923", "O3–Ga2 2.160 → 2.082", "O3–W1 2.027 → 2.097", "O5–W1 2.078 → 2.135"], "columns": "atom | place at x = 0, in Å from the defect's middle | move to x = 1, in Å | moments at x = 0 and 1, in μB | Bader charges likewise", "nearest_atoms": ["W1 | 0.00 0.00 0.00 | 0.01 0.02 0.02 | 1.55 2.34 | 2.51 2.03", "O1 | 0.31 -1.52 -1.18 | 0.05 -0.09 -0.02 | 0.03 0.08 | -1.29 -1.33", "O2 | -1.95 0.05 -0.37 | -0.06 -0.02 -0.07 | 0.05 0.08 | -1.31 -1.34", "O3 | 1.92 0.00 0.64 | 0.07 0.02 0.08 | 0.03 0.06 | -1.34 -1.34", "O4 | 0.33 1.62 -1.21 | 0.03 0.04 0.00 | 0.08 0.08 | -1.31 -1.33", "O5 | -0.16 1.55 1.37 | 0.04 0.08 0.04 | 0.03 0.05 | -1.34 -1.35", "O6 | -0.14 -1.56 1.41 | 0.02 -0.02 0.01 | 0.05 0.05 | -1.33 -1.35", "Ga1 | 0.00 -3.10 0.02 | 0.01 0.03 -0.03 | 0.02 0.02 | 2.05 2.05", "Ga2 | 1.77 1.58 2.11 | 0.00 -0.01 -0.01 | 0.01 0.02 | 2.05 2.04"]}, "curves_in_HSE06": {"columns": "x | Q in u½Å | the cell's energy in eV above its own minimum, of W_Ga(+1) | of W_Ga(0). Brackets mark a point that the curve leaves out, as one charge's electrons are changing their state there or before it, and a dash one that wasn't obtained.", "points": ["-1.81 | -2.72 | 2.479 | –", "-1.34 | -2.02 | 1.407 | (1.961)", "-0.89 | -1.34 | 0.609 | (1.170)", "-0.44 | -0.67 | 0.146 | (0.714)", "0.00 | 0.00 | 0.000 | (0.533)", "0.25 | 0.38 | 0.045 | 0.356", "0.50 | 0.75 | 0.178 | 0.163", "0.75 | 1.13 | 0.396 | 0.041", "1.00 | 1.51 | (0.690) | 0.000", "1.46 | 2.21 | (1.353) | 0.138", "1.97 | 2.96 | – | 0.595", "2.49 | 3.75 | – | 1.394", "3.05 | 4.60 | – | 2.593"]}, "host_crystal": {"primitive_cell_Å": ["0.0000 3.0398 0.0000", "-1.3888 0.0000 5.6410", "6.1283 -1.5199 0.0022"], "supercell_matrix": [[-2, -2, -1], [-4, 1, 0], [1, -1, -2]], "nearest_image_Å": 12.6, "means_over_directions_in_r²SCAN": {"optical_permittivity": 3.78, "static_permittivity": 11.0, "mean_longitudinal_optical_phonon_meV": 80}, "masses_of_one_band_and_valley_in_HSE06": {"electron": {"density_of_states": 0.27, "harmonic_mean": 0.27}, "hole": {"density_of_states": 3.7, "harmonic_mean": 3.6}}}, "notes_on_the_results": {"notes_with_values_in_HSE06_unless_they_name_another_method": ["In HSE06, DD-r²SCAN and HISS the carrier changes its orbital on the defect between the minima. The curves keep to one orbital, so barriers beyond that change are less sure.", "In r²SCAN the level lies outside the gap, so one of the two charges would give up its carrier to a band."]}, "run_times": ["HSE06 relaxation and search for lower electronic states in our DFT code, 3 runs (170 atoms): 32 to 57 s each on one H100.", "HSE06 in our DFT code: both charges' relaxations, the points of both curves, and the searches for lower electronic states (170 atoms): 325 s on one H100.", "HSE06 relaxation of the perfect supercell, and band edges in the primitive cell, in our DFT code (170 atoms): 19 s on one H200.", "HSE06 electron–phonon couplings with the band edges in our DFT code (170 atoms): 112 s on one H100.", "DD-r²SCAN in our DFT code: both charges' relaxations, the points of both curves, and the searches for lower electronic states (170 atoms): 388 s on one H100.", "DD-r²SCAN relaxation of the perfect supercell, and band edges in the primitive cell, in our DFT code (170 atoms): 17 s on one H200.", "HISS in our DFT code: both charges' relaxations, the points of both curves, and the searches for lower electronic states (170 atoms): 405 s on one H100.", "HISS relaxation of the perfect supercell, and band edges in the primitive cell, in our DFT code (170 atoms): 51 s on one H200.", "r²SCAN in our DFT code: both charges' relaxations, the points of both curves, and the searches for lower electronic states (170 atoms): 2,207 s on 32 vCPUs (AMD EPYC 9755).", "r²SCAN relaxation of the perfect supercell, and band edges in the primitive cell, in our DFT code (170 atoms): 20 s on 32 vCPUs (AMD EPYC)."]}